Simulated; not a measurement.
{"formula": "HfV2", "space_group": "P4_122", "property": "relaxed structure and ground state", "method": {"name": "r²SCAN+rVV10", "program": "dft", "spin_orbit_shift_from": {"band gap": "r²SCAN+rVV10+SOC", "formation energy": "r²SCAN+rVV10+SOC"}, "in_general": "The crystal is relaxed with density functional theory in a plane-wave PAW code, using r²SCAN+rVV10, with spin. That is r²SCAN, a meta-GGA functional, with the nonlocal rVV10 term for dispersion forces. DFT starts from a learned potential's guess (PET-MAD or PET-OMat) where that lies near the starting structure, and from the starting structure too where the guess goes far. A few collinear magnetic orders are tried wherever a moment survives, and the relaxation keeps the starting symmetry unless such an order lowers it. All this is at 0 K, for perfectly ordered crystals, without zero-point energy, spin–orbit coupling or a Hubbard U.", "caveats": ["In our tests, without rVV10, r²SCAN made most magnetic metals' net moments too large, a few by over half. A weak moment can be several times too large, and even a large one may not be real.", "In tests, the formation energies of hafnium's oxides and nitrides differed by up to 0.07 eV per atom between programs that used the same functional."]}, "notes": ["In our tests, without rVV10, r²SCAN made most magnetic metals' net moments too large, a few by over half. A weak moment can be several times too large, and even a large one may not be real."], "structure": {"cell": {"a": 5.372, "c": 6.895}, "sites": [["Hf", "4c", 0.2489, 0.2489, 0.375], ["V", "4a", 0, 0.2486, 0], ["V", "4b", 0.5, 0.2676, 0]], "relaxed_in": "r²SCAN+rVV10", "starting_structure": "a measured one from the Crystallography Open Database", "before_relaxation": {"space_group": "Fd-3m", "origin_choice": 2, "cell": {"a": 7.387}, "sites": [["Hf", "8a", 0.125, 0.125, 0.125], ["V", "16d", 0.5, 0.5, 0.5]]}}, "values": {"volume_Å3_per_atom": 16.58, "density_g_per_cm3": 9.36, "formation_energy_eV_per_atom": 0.034, "cohesive_energy_eV_per_atom": 5.48, "band_gap_eV": 0.0, "formation_energy_with_spin_orbit_eV_per_atom": 0.028, "band_gap_with_spin_orbit_eV": 0.0, "magnetic_order": "ferrimagnetic", "net_spin_moment_μB_per_formula_unit": 0.38, "largest_atomic_spin_moment_μB": 1.16}, "measured": ["Measured at an unlisted temperature, in space group Fd-3m: a = 7.387 Å (Rapp and Benediktsson, Physics Letters A 74, 449, 1979; COD 1538991). The relaxed volume is 1.3% smaller. The relaxed crystal is less symmetric than the measured one: its cell's shape differs by strains of up to 6.5%, and its atoms are displaced by up to 0.10 Å. The measured crystal has half as many atoms in its primitive cell."], "notes_on_the_results": {"notes": ["Relaxed HfV₂: space group P4_122, which is within 0.1 Å of space group I4_122, 12 atoms in the primitive cell, 16.58 Å³ per atom, 9.36 g/cm³", "The crystal began in space group Fd-3m with 6 atoms in the primitive cell, and lost some of that symmetry.", "Neighbours: Hf has 12 V at 2.91 to 3.20 Å and 4 Hf (2 at 3.18 and 2 at 3.20 Å). V1 has 6 V (2 at 2.56, 2 at 2.62 and 2 at 2.69 Å) and 6 Hf (2 at 2.91, 2 at 3.11 and 2 at 3.13 Å) [icosahedron]. V2 has 6 V (2 at 2.47, 2 at 2.62 and 2 at 2.69 Å) and 6 Hf (2 at 2.92, 2 at 3.05 and 2 at 3.20 Å) [icosahedron].", "Formation energy: 0.034 eV per atom, from hcp Hf (space group P6_3/mmc) and bcc V (space group Im-3m).", "Cohesive energy: 5.48 eV per atom, from free atoms. The elements' own are Hf 6.69, V 4.93. The calculated values leave out spin–orbit coupling, which lowers the cohesive energy of this crystal by 0.13 eV per atom, to 5.35. That estimate combines the change in its formation energy with those in the elements' own cohesive energies.", "Magnetism: ferrimagnetic, with a net moment of 0.38 μB per formula unit (μ₀M = 0.089 T). Spins are parallel out to 2.56 Å, and opposed in all of the V1–V2 pairs at 2.62 Å and in all at 2.69 Å. The moments within atomic spheres, whose radii are about 0.4 of each atom's shortest bond and so grow with it, are V2 −0.83, V1 1.16 μB.", "This is the lowest state found from eight collinear starts. On the structure relaxed from parallel spins, rougher runs with fewer k-points give the states these energies in meV per V, by the share of V–V pairs that are opposed: half at 2.60 Å and half at 4.51 Å, −5.3; 2/3 at 2.60 Å and 2/3 at 4.51 Å, −3.6; parallel, 0; 1/4 at 2.60 Å and half at 4.51 Å, +1.3; this order (2/3 at 2.60 Å and 1/3 at 4.51 Å), +20. With each relaxed and with the full k-points, this state lies 21 meV per V below parallel spins. The order that is lowest in the list ends 13.4 meV per V above this one. The list leaves out further states, from +10.6 up.", "This order ends lower than in the list, after a relaxation that strains the crystal by up to 6.5% and shifts atoms by up to 0.09 Å.", "Band gap (r²SCAN+rVV10): none, so it is a metal. The density of states at the Fermi level, averaged over about 0.1 eV, is 1.25 per eV per atom. Its spin polarisation is 20%, in favour of the minority spin.", "In r²SCAN+rVV10 it is a metal with spin–orbit coupling and without it. The coupling raises the density of states at the Fermi level by 0.01 per eV per atom, to 1.26.", "Spin moments in μB with the coupling (and without it, on the same k-mesh), given without their signs, and started from the ground state's own along c: V 0.83 to 1.15 (0.83 to 1.16), net 0.38 (0.39) per formula unit. Orbital moments aren't counted.", "In r²SCAN+rVV10 the coupling lowers the formation energy by 0.006 eV per atom, to 0.028."], "on_the_method": {"caveats": ["Its ground state is ferrimagnetic by opposed spins, unequal in size or number, on sites that are all alike in the starting structure."]}}, "run_times": {"this_calculation": ["r²SCAN+rVV10 single point, 11 runs: from 7 s (6 atoms, 7×7×7 k-mesh, light settings) to 2.7 min (12 atoms, 216 k-points, spin-polarised, light settings) on 4 vCPUs (Intel Xeon), summing to 10 min.", "r²SCAN+rVV10 single point, 8 runs (spin-polarised): from 29 s (6 atoms, 10×10×10 k-mesh) to 1.7 min (12 atoms, 567 k-points) on 16 vCPUs, summing to 7.4 min.", "r²SCAN+rVV10 relaxation (6 atoms, 7×7×7 k-mesh, spin-polarised, 6 steps): 94 s on 4 vCPUs (Intel Xeon).", "r²SCAN+rVV10 relaxation, 5 runs (spin-polarised): from 69 s (6 atoms, 7×7×7 k-mesh, 7 steps) to 8.8 min (12 atoms, 245 k-points, 17 steps) on 16 vCPUs (Intel Xeon), summing to 18 min.", "r²SCAN+rVV10 single point, with its SCF unconverged (12 atoms, 216 k-points, spin-polarised, light settings): 6.8 min on 4 vCPUs (Intel Xeon).", "r²SCAN+rVV10 single point with band energies (12 atoms, 567 k-points, bands at 125 k-points, spin-polarised): 2.8 min on 16 vCPUs (Intel Xeon).", "r²SCAN+rVV10 single point with density of states (12 atoms, 108 k-points, 864-point k-mesh for the density of states, spin-polarised): 1.8 min on 16 vCPUs (Intel Xeon).", "r²SCAN+rVV10+SOC single point with density of states (12 atoms, 108 k-points, 864-point k-mesh for the density of states): 3.6 min on 16 vCPUs (AMD EPYC).", "Together these used 10 vCPU-hours."]}}